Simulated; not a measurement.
{"formula": "Cs2NbBrCl6", "space_group": "P-1", "property": "band gap", "method": {"name": "HSE06, without phonons or spin–orbit coupling, but for the values that name the coupling", "program": "dft", "known_error": "We have no test on such crystals, and in our tests on other compounds of early transition metals HSE06 was usually wider than the measured gap, mostly an edge of absorption, by 0.4 to 1.0 eV."}, "notes": ["Coordinates of k are in the reciprocal axes of the conventional cell."], "values": {"band_gap_eV": 1.53, "gap_type": "indirect", "valence_top_at": "Γ", "conduction_bottom_at": "zone-boundary point k = (0.5, 0, 0.5)", "least_direct_gap_eV": 1.57, "least_direct_gap_at": "zone-boundary point k = (0.5, 0, 0.5)", "band_gap_with_spin_orbit_eV": 1.47}, "structure": {"cell": {"a": 5.933, "b": 7.083, "c": 8.688, "alpha": 74.08, "beta": 73.25, "gamma": 77.12}, "sites": [["Cs", "2i", 0.118, 0.3705, 0.298], ["Nb", "1a", 0, 0, 0], ["Br", "1h", 0.5, 0.5, 0.5], ["Cl", "2i", 0.075, 0.8928, 0.2687], ["Cl", "2i", 0.2762, 0.7251, 0.9156], ["Cl", "2i", 0.2992, 0.1981, 0.9114]], "relaxed_in": "r²SCAN+rVV10", "starting_structure": "a calculated one from the Alexandria database"}, "ground_state": {"method": "r²SCAN+rVV10", "program": "dft", "energy_above_hull_meV_per_atom": 57, "band_gap_eV": 0.95, "magnetic_order": "none"}, "notes_on_the_results": {"notes": ["The gap with spin–orbit coupling is HSE06's, less the 0.06 eV that the coupling takes from the gap in r²SCAN on this structure."]}, "run_times": {"this_property": ["HSE06 single point with band energies (10 atoms, 60 k-points, bands at 7 k-points): 24 s on 32 vCPUs (AMD EPYC).", "r²SCAN single point (10 atoms, 36 k-points): 26 s on 4 vCPUs (Intel Xeon).", "r²SCAN single point (10 atoms, 140 k-points): 10 s on 16 vCPUs (Intel Xeon).", "r²SCAN single point with band energies, 3 runs (10 atoms, 72 k-points): from 10 s (bands at 44 k-points) to 14 s (bands at 30 k-points) on 16 vCPUs (Intel Xeon), summing to 36 s.", "r²SCAN+SOC single point with band energies (10 atoms, 60 k-points, with a search for the band edges over many further k-points): 20 s on 16 vCPUs (Intel Xeon).", "Together these used 32 vCPU-minutes.", "Of these, the runs added for a study of the band edges with spin–orbit coupling (methods run: r²SCAN, r²SCAN+SOC) used 19 vCPU-minutes.", "A calculation may also rest on runs that weren't added for it."]}}